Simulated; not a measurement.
{"formula": "Y2ZnSe4", "space_group": "Fd-3m", "property": "point defect", "of": {"defect": "interstitial Y"}, "method": {"name": "HSE06 supercell at one k-point, with the atoms held where r²SCAN+rVV10 left them after a search in PBEsol, and corrected for its size", "program": "VASP 6.6.1, with our DFT code for the band gap and the permittivities, and pydefect 0.10.1 for the correction"}, "notes": ["Charges from +3 to +1 were calculated, in a supercell of 56 atoms whose images lie 11.4 Å apart. There, at one mean-value k-point, away from Γ, VASP relaxed eight defect structures with PBEsol, and then, with r²SCAN+rVV10, the best at each charge that the defect held. A relaxation stops, often at its first step in the second functional, once it is predicted to gain under 4 meV more in the first or 8 meV in the second, and that gain is counted. One that runs out of steps may have up to 50 meV left. The size correction (after Kumagai and Oba) uses a static permittivity of 14.6.", "Each charge's spin was chosen at a k-point that splits degenerate levels, and in PBEsol unless another came close there, so a higher one may be the true one. Only its likeliest places were calculated, so a lower one may have been missed. Only the nearest neighbours are listed, so longer bonds may be left out.", "The remaining notes are on the crystal's structure and ground state.", "A real form can lie above another if it is made at high pressure or temperature. DFT can also misrank two forms, as r²SCAN puts rutile above anatase, and hcp Co above bcc."], "caution": "Some of these results are doubtful; see the notes after them.", "structure": {"origin_choice": 2, "cell": {"a": 11.412}, "sites": [["Y", "16c", 0, 0, 0], ["Zn", "8b", 0.375, 0.375, 0.375], ["Se", "32e", 0.2492, 0.2492, 0.2492]], "relaxed_in": "r²SCAN+rVV10", "starting_structure": "a calculated one from the Materials Project"}, "values": {"host_band_gap_eV": 1.06, "stable_charges": null, "transition_levels": [{"charges": "+3/+2", "above_valence_band_eV": null, "below_conduction_band_eV": null}, {"charges": "+2/+1", "above_valence_band_eV": null, "below_conduction_band_eV": null}, {"charges": "+1/0", "above_valence_band_eV": null, "below_conduction_band_eV": null}]}, "ground_state": {"method": "r²SCAN+rVV10", "program": "our DFT code", "energy_above_hull_meV_per_atom": 47, "magnetic_order": "none"}, "notes_on_the_results": {"notes": ["VASP then ran HSE06 on three of the defect's structures and on the perfect cell, with the atoms held. Those are the states that were stable in r²SCAN or might become so, and the hybrid hasn't tested any other charge. The valence-band top is the perfect cell's highest level, moved by r²SCAN's step from its k-point to the true top, and the gap of 1.1 eV is HSE06's by our DFT code.", "A carrier is widely spread in the hybrid. In so small a cell its exchange with itself and the size correction then make its level too deep, so that isn't settled.", "As the Fermi level rises through the gap, the defect's charge seems to go from +3 to +2, then +1, then 0. (+3/+2) isn't settled, and came out 0.91 eV above the valence-band top and 0.15 eV below the conduction-band bottom. (+2/+1) isn't settled: at a charge of +1, a further electron may well be held like the one before it, but this method can't show by how much. (+1/0) isn't settled: at a charge of +1, a further electron may well be held like the one before it, but this method can't show by how much. It isn't known whether the defect can turn negative.", "Counting from the valence-band top, the study from r²SCAN+rVV10's energies, in the same gap, has (+3/+2) shallow, about 0.12 eV from the conduction-band bottom by a hydrogen-like model; (+2/+1) shallow, about 0.055 eV from the conduction-band bottom by a hydrogen-like model; (+1/0) shallow, about 0.014 eV from the conduction-band bottom by a hydrogen-like model.", "At a charge of +3, it has 6 Se at 2.75 to 2.94 Å and 2 Zn at 3.03 to 3.20 Å, and one Zn atom has moved 1.3 Å away from it. At a charge of +2, with one unpaired electron, it has 6 Se at 2.83 Å and 2 Zn at 2.89 Å.", "At a charge of +2 a carrier has a wide orbital, which in so small a cell gains up to 0.09 eV too much by exchange with itself, so it may be bound that much less.", "These further numbers aren't settled. By HSE06's own states, at +3, +2 and +1, (+2/+1) lies 0.02 eV inside the conduction band. The energy of so spread an electron depends on the cell. At its one k-point, the perfect crystal's lowest empty level lies 0.68 eV above the conduction-band bottom, and the electron gains up to 0.09 eV by exchange with itself.", "The remaining notes are on the crystal's structure and ground state.", "Another structure of this formula, one built by analogy with a form of Y₂ZnS₄, in space group Pnma, lies 24 meV per atom below the crystal.", "At its size, the gap in r²SCAN+rVV10 is typically 20 to 40% too narrow, by our tests, and can be under half the real one."], "on_the_method": {"known_error": "This sort of defect wasn't checked systematically, but donors' levels deeper than 0.1 eV were 0.3 eV from measured ones on average, and anion vacancies' 0.5 eV."}}, "run_times": {"this_property": ["Our DFT code, r²SCAN single point, 2 runs (14 atoms): 7 s (3×3×3 k-mesh) and 12 s (5×5×5 k-mesh) on 4 vCPUs (AMD EPYC).", "Our DFT code, r²SCAN single point with band energies, 2 runs (14 atoms, 4×4×4 k-mesh): 11 s (bands at 2 k-points) and 21 s (bands at 32 k-points) on 4 vCPUs (AMD EPYC).", "Our DFT code, HSE06 single point (14 atoms, 4×4×4 k-mesh): 40 s on 16 vCPUs (Intel Xeon).", "Our DFT code, r²SCAN single point with band energies (14 atoms, 4×4×4 k-mesh, bands at 4 k-points): 13 s on 4 vCPUs (Intel Xeon).", "Our DFT code, r²SCAN DFPT Γ-point phonons, permittivity and Born charges with their ground state (14 atoms, 5×5×5 k-mesh, 7×7×7 k-mesh for the density and further k-points of its own for the field's response): 74 s on 16 vCPUs (AMD EPYC).", "pydefect, finite-size charge corrections, 14 runs: 2 to 3 s each on 4 vCPUs (Intel Xeon), summing to 30 s.", "Its runs, timed or not, include those on the perfect crystal, and the semilocal search for the defect's structures."]}}